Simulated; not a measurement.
{"formula": "LaAuTe2", "space_group": "Pbcm", "property": "band gap under pressure", "method": {"name": "r²SCAN+rVV10, from cells of slightly less and more volume with the shape and atoms relaxed, at 0 K", "program": "dft", "known_error": "In our tests of r²SCAN on nine mostly stiff crystals without moments, the gap's dE/d ln V was on average 1.0 eV from the measured one and its dE/dP 7 meV per GPa, though a soft crystal's error per GPa can be many times that."}, "notes": ["The slopes leave out spin–orbit coupling, which can change them.", "The remaining notes are on the crystal's structure and ground state.", "Without spin–orbit coupling, a narrow gap in r²SCAN+rVV10 of a compound of Sb, Te, Hg or Tl can be too wide as well as too narrow.", "With spin–orbit coupling a gap in r²SCAN+rVV10 is usually too narrow, so it needn't be nearer the real one than the gap without."], "values": {"gap_slope_with_pressure_meV_per_GPa": -48.7, "gap_slope_with_log_volume_eV": 2.39, "least_direct_gap_slope_with_log_volume_eV": 2.6, "hydrostatic_bulk_modulus_GPa": 49.0}, "structure": {"cell": {"a": 6.837, "b": 8.085, "c": 8.445}, "sites": [["La", "4d", 0.1765, 0.0449, 0.25], ["Au", "4c", 0.4927, 0.25, 0], ["Te", "4c", 0.9083, 0.25, 0], ["Te", "4d", 0.3655, 0.4229, 0.25]], "relaxed_in": "r²SCAN+rVV10", "starting_structure": "a calculated one from the Open Quantum Materials Database"}, "ground_state": {"method": "r²SCAN+rVV10", "program": "dft", "energy_above_hull_meV_per_atom": 25, "band_gap_eV": 0.94, "band_gap_with_spin_orbit_eV": 0.75, "magnetic_order": "none"}, "notes_on_the_results": {"notes": ["With 2% less and more volume (steps of 0.02 in ln V), and the shape and atoms relaxed, the pressure changes by +1.04 and −0.92 GPa, which is a bulk modulus of 49.0 GPa. Each 1% of volume changes a by 0.41%, b by 0.27% and c by 0.32%.", "The r²SCAN+rVV10 gap changes by −47 meV when squeezed and by +49 meV when stretched, so dE/d ln V is 2.39 eV and dE/dP is −48.7 meV per GPa.", "The least direct gap changes by −52 meV when squeezed and by +52 meV when stretched, so its dE/d ln V is 2.60 eV and its dE/dP is −53.0 meV per GPa."]}, "run_times": {"this_property": ["r²SCAN+rVV10 relaxation in a fixed cell, 8 runs (16 atoms, 96 k-points): from 13 s (1 step) to 36 s (5 steps) on 16 vCPUs (AMD EPYC), summing to 3.5 min.", "r²SCAN+rVV10 single point with band energies, 3 runs (16 atoms, 24 k-points): from 7 s (bands at 31 k-points) to 16 s (bands at 47 k-points) on 16 vCPUs (AMD EPYC), summing to 36 s.", "Together these used 66 vCPU-minutes."]}}